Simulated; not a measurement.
{"formula": "ScNiRuAl", "space_group": "F-43m", "property": "orbital make-up of the electronic states", "method": {"name": "r²SCAN, with Löwdin's projections of the states", "program": "our DFT code", "known_error": "In our tests on 61 crystals, our DFT code and VASP agreed within 0.05 eV on a centre and 1 point on a share nine times in ten, but another choice of orbitals often changes a share by 10 to 60% of itself, and typically moves a centre by 0.1 eV, or by 0.3 for an early metal's d and 0.7 for a metal's p."}, "notes": ["Our DFT code projects the states on free atoms' orbitals, made orthogonal by Löwdin's method, and our own script averages over energy, so counts and shares are approximate.", "A shell's centre is the mean energy of the middle 80% of its filled states, over all its element's atoms, and its marks are the means around their 10% and 90% points. Its count includes its share of the bonds, so a formally empty shell has one too.", "Energies are from the Fermi level, and states are counted down to −12 eV, or −17 for Sc 3d and Al 3p. A shell may have gaps between its marks, so its centre is a mean and needn't be a level. Weight in a distant band can pull a mark far out, and the centre too.", "Densities of states are of both spins, and are converged to about 5%, except beside narrow peaks and in dips. Those at the Fermi level are averaged over about 0.1 eV, so beside a steep edge they take in its tail.", "The rest of the states lies in shells that aren't named, such as most elements' outer s, or in no orbital, as between the atoms. Most metals' empty p shells aren't projected on, so their neighbours' counts and shares take in part of that weight.", "The d shell of Sc is wide enough to take in part of the neighbours' states, so its weight in the filled states and at the Fermi level can be too high."], "structure": {"cell": {"a": 6.09}, "sites": [["Sc", "4a", 0, 0, 0], ["Ni", "4c", 0.25, 0.25, 0.25], ["Ru", "4d", 0.75, 0.75, 0.75], ["Al", "4b", 0.5, 0.5, 0.5]], "relaxed_in": "r²SCAN", "starting_structure": "a calculated one from the Open Quantum Materials Database"}, "values": {"filled_shells": {"Sc 3d": {"electrons_per_atom": 1.9, "centre_eV": -2.62, "lower_mark_eV": -5.3, "upper_mark_eV": -0.6}, "Ni 3d": {"electrons_per_atom": 8.8, "centre_eV": -2.33, "lower_mark_eV": -3.4, "upper_mark_eV": -1.4}, "Ru 4d": {"electrons_per_atom": 7.6, "centre_eV": -2.32, "lower_mark_eV": -4.2, "upper_mark_eV": -1.1}, "Al 3p": {"electrons_per_atom": 2.3, "centre_eV": -3.38, "lower_mark_eV": -5.3, "upper_mark_eV": -1.0}}, "states_at_the_fermi_level_per_eV_per_atom": 0.17, "mean_states_per_eV_per_atom_in_ranges_from_the_fermi_level": {"−1.5 to 0 eV": 0.6, "−0.3 to 0 eV": 0.1, "0 to 0.3 eV": 0.42, "0 to 1.5 eV": 0.55}, "shares_at_the_fermi_level_percent": {"Ni 3d": 28, "Ru 4d": 23, "Sc 3d": 23, "Al 3p": 16, "the rest": 10}, "states_at_the_fermi_level_per_eV_per_atom_of_its_element": {"Sc 3d": 0.16, "Ni 3d": 0.2, "Ru 4d": 0.16, "Al 3p": 0.11}}, "ground_state": {"method": "r²SCAN", "program": "our DFT code", "energy_above_hull_meV_per_atom": 8, "magnetic_order": "none"}, "notes_on_the_results": {"notes": ["Within 1.5 eV of the Fermi level the density of states, per eV and atom and averaged over about 0.1 eV, is highest (1.86) at the lower end of that range. Within 1.5 eV of the Fermi level it is lowest (0.097) at −0.15 eV."]}, "run_times": {"this_property": ["Our DFT code, r²SCAN single point with density of states (4 atoms, 10×10×10 k-mesh, 19×19×19 k-mesh for the density of states): 15 s on 4 vCPUs (AMD EPYC)."]}}